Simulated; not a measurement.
{"formula": "CoNiRh14", "space_group": "Amm2", "property": "relaxed structure and formation energy", "method": {"name": "r²SCAN", "program": "dft", "known_error": "On magnetic metals in our tests, it missed measured formation enthalpies by 0.08 eV per atom and volumes by 2% on average. Its competing phases and elements may have used any of our builds. Put on one zero, their energies agreed within 0.13 meV per atom in nine of ten, but about one magnetic run in fifty ended in another state."}, "notes": ["A learned potential took the relaxation's first steps, and DFT finished it. No distortion of lower symmetry was looked for, except any that an order of spins or orbitals brings, so the crystal may be unstable against one.", "The hull is built from a list of measured and predicted phases of these elements, in the same method. Most of those were relaxed by a learned potential and then loosely by DFT, which in a few left the potential's cell as it was.", "In our tests the cohesive energies of 22 transition metals missed by 0.4 eV per atom on average, and a compound carries its elements' errors in proportion.", "The states at the Fermi level are averaged over about 0.1 eV.", "A label such as Rh1 counts that element's sites, in the structure's order.", "The formation energy is relative to ferromagnetic fcc Co (lower in r²SCAN than its usual form), ferromagnetic fcc Ni and fcc Rh.", "Our list of phases has no other structure of this formula, so none was compared.", "r²SCAN puts the magnetic metals Cr, Fe and Co too low in energy beside many of their compounds, so one that has been made can seem unstable, most of all where that element is among its competing phases. In our tests, the formation energies of CoSb, Co₂P, Zr₂Co, HfCo₂, FeGe, FeSi and Cr₃Si lay about 0.1 to 0.2 eV per atom above measured ones, but those of Pt's alloys with Cr or Fe (CrPt₃, FePt, FePt₃ and Fe₃Pt) lay about as far below.", "r²SCAN can give a metal moments that are too large, or that the real one lacks, and can choose the wrong order."], "values": {"formation_energy_eV_per_atom": 0.034, "energy_above_hull_meV_per_atom": 37, "cohesive_energy_eV_per_atom": 5.31, "band_gap_eV": 0.0, "states_at_fermi_level_per_eV_per_atom": 1.23, "unenhanced_sommerfeld_coefficient_mJ_per_K2_per_mol_of_atoms": 2.9, "density_g_per_cm3": 12.0, "volume_Å3_per_atom": 13.48, "magnetic_order": "antiferromagnetic", "kind_of_order_is_decided_in_this_method": true, "net_moment_μB_per_formula_unit": 0.0, "dimensions_of_bonding": 3, "is_polar": true, "nearest_neighbours_Å": {"Co–Rh": 2.62, "Ni–Rh": 2.62, "Rh–Rh": 2.63}, "neighbours": {"Co": "10 Rh at 2.62 to 2.68 Å and 2 Ni at 2.68 Å [anticuboctahedron]", "Ni": "10 Rh at 2.62 to 2.69 Å and 2 Co at 2.68 Å [anticuboctahedron]", "Rh1, Rh2 and Rh6": "12 Rh at 2.67 to 2.72 Å [anticuboctahedron]", "Rh3": "1 Co at 2.63 Å and 11 Rh at 2.64 to 2.70 Å [cuboctahedron]", "Rh4": "1 Ni at 2.64 Å and 11 Rh at 2.65 to 2.69 Å [cuboctahedron]", "Rh5": "8 Rh at 2.63 to 2.68 Å, 2 Ni at 2.66 and 2.69 Å and 2 Co at 2.67 and 2.68 Å [anticuboctahedron]", "Rh7": "1 Co at 2.62 Å, 1 Ni at 2.62 Å and 10 Rh at 2.63 to 2.72 Å [cuboctahedron]"}, "lowest_mixture_of_other_formulas": [{"formula": "Rh", "share_of_atoms": 0.806}, {"formula": "Co7Rh6", "space_group": "R-3m", "share_of_atoms": 0.116, "formation_energy_eV_per_atom": -0.029, "structure_is_from": "our own calculations"}, {"formula": "Ni4Rh", "space_group": "I4/m", "share_of_atoms": 0.078, "formation_energy_eV_per_atom": -0.002, "structure_is_from": "Alexandria"}], "energy_above_that_mixture_meV_per_atom": 37}, "structure": {"cell": {"a": 8.698, "b": 5.358, "c": 9.254}, "sites": [["Co", "2a", 0, 0, 0], ["Ni", "2a", 0, 0, 0.4991], ["Rh", "2b", 0.5, 0, 0.1663], ["Rh", "2b", 0.5, 0, 0.6662], ["Rh", "4c", 0.2462, 0, 0.8343], ["Rh", "4c", 0.2471, 0, 0.3336], ["Rh", "4d", 0, 0.2501, 0.751], ["Rh", "4e", 0.5, 0.2496, 0.917], ["Rh", "8f", 0.2435, 0.25, 0.082]], "relaxed_in": "r²SCAN", "before_relaxation": {"source": "a calculated one from the Alexandria database", "space_group": "Amm2", "cell": {"a": 8.821, "b": 5.412, "c": 9.345}, "sites": [["Co", "2a", 0, 0, 0], ["Ni", "2a", 0, 0, 0.5005], ["Rh", "2b", 0.5, 0, 0.1663], ["Rh", "2b", 0.5, 0, 0.6663], ["Rh", "4c", 0.2457, 0, 0.8349], ["Rh", "4c", 0.247, 0, 0.3343], ["Rh", "4d", 0, 0.2499, 0.7514], ["Rh", "4e", 0.5, 0.2497, 0.9171], ["Rh", "8f", 0.2441, 0.2494, 0.083]]}}, "run_times": {"relaxation_and_ground_state": ["The learned potential PET-OMat, first guess at the structure, which DFT may not use (16 atoms): 17 s on 4 vCPUs (AMD EPYC).", "r²SCAN single point, 2 runs (16 atoms): 46 s (48 k-points, spin-polarised) and 66 s (180 k-points, light settings) on 4 vCPUs (Intel Xeon).", "r²SCAN single point, 17 runs (spin-polarised): from 12 s (16 atoms, 192 k-points, light settings) to 3.6 min (16 atoms, 1,080 k-points) on 16 vCPUs, summing to 19 min.", "r²SCAN relaxation (16 atoms, 180 k-points, spin-polarised, 4 steps): 60 s on 16 vCPUs (Intel Xeon).", "r²SCAN single point with band energies (32 atoms, 432 k-points, bands at 111 k-points, spin-polarised): 2.5 min on 16 vCPUs (AMD EPYC).", "Together these used 6.2 vCPU-hours."]}}